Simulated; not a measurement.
{"formula": "RbBa2Ni2F11", "space_group": "I4/mmm", "property": "magnetic ground state among collinear orders", "method": {"name": "r²SCAN+U (U = 2.4 eV on Ni)", "program": "dft", "known_error": "On oxides and halides with a U in our tests, it told rightly whether a magnet has a net moment or is an antiferromagnet in 158 of 184, missed measured ordered moments by 0.3 μB on average, and gave an order to 10 of 11 that really have none. Its competing phases and elements may have used any of our builds. Put on one zero, their energies agreed within 0.13 meV per atom in nine of ten, but about one magnetic run in fifty ended in another state."}, "notes": ["The moments are spins alone, and a site's is that within a sphere whose radius is about 0.4 of its atom's shortest bond.", "A label such as F2 counts that element's sites, in the structure's order.", "In our tests on five chlorides and bromides, the gap in r²SCAN with a U was up to 1.5 eV too narrow. We have tested no fluoride, whose gap may be several eV too narrow."], "caution": "Some of these results are doubtful; see the notes after them.", "structure": {"cell": {"a": 5.723, "c": 15.713}, "sites": [["Rb", "2a", 0, 0, 0], ["Ba", "4d", 0, 0.5, 0.25], ["Ni", "4e", 0, 0, 0.378], ["F", "2b", 0, 0, 0.5], ["F", "4e", 0, 0, 0.249], ["F", "16m", 0.2244, 0.2244, 0.3709]], "relaxed_in": "r²SCAN+U (U = 2.4 eV on Ni)", "starting_structure": "a calculated one, made by putting other elements into a structure from the Materials Project or the Crystallography Open Database and relaxing it with the learned potential PET-OMat"}, "values": {"magnetic_order": "antiferromagnetic", "kind_of_order_is_decided_in_this_method": true, "net_moment_μB_per_formula_unit": 0.0, "site_moments_μB": {"Ni": [0.9, -0.9], "F2": [0.07, -0.07]}, "list_of_orders": [{"order": "the ground state's order (spins opposed in all of the Ni–Ni pairs at 3.86 Å, none at 5.70 Å and none at 5.72 Å)", "energy_meV_per_magnetic_atom": -50}, {"order": "spins opposed in all of the Ni–Ni pairs at 3.86 Å, half at 5.70 Å and all at 5.72 Å", "energy_meV_per_magnetic_atom": -50}, {"order": "spins opposed in all of the Ni–Ni pairs at 3.86 Å, half at 5.70 Å and half at 5.72 Å", "energy_meV_per_magnetic_atom": -50}, {"order": "spins opposed in all of the Ni–Ni pairs at 3.86 Å, all at 5.70 Å and none at 5.72 Å", "energy_meV_per_magnetic_atom": -49}, {"order": "parallel spins", "energy_meV_per_magnetic_atom": 0}]}, "ground_state": {"method": "r²SCAN+U", "program": "dft", "energy_above_hull_meV_per_atom": 13}, "notes_on_the_results": {"notes": ["By their coarse meshes of k-points, the list's energies can be several meV off.", "Spins are opposed in all of the Ni–Ni pairs at 3.84 Å. The spins form (001) layers 3.8 to 4.0 Å apart, two up and two down. The pairs that F bridges at over 140° are Ni–F–Ni at 3.84 Å (180°), all opposed.", "This is the lowest state found from nine collinear starts. The list's distances and energies, per Ni, are from rougher runs with fewer k-points, on the structure relaxed from parallel spins. With the two compared states relaxed and with the full k-points, this state lies 51 meV per Ni below parallel spins. The list leaves out further states, from +0.8 up.", "The electrons with a U may settle in several states, and this is the lowest that a search found in this cell."]}}